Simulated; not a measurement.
{"formula": "BaLaGaO4", "space_group": "P2_12_12_1", "property": "lattice thermal conductivity", "of": {"temperature_K": 300}, "method": {"name": "the phonons' Boltzmann equation with three-phonon, four-phonon and isotope scattering, and wave-like tunnelling between branches, on forces from r²SCAN", "program": "The DFT code, phono3py 4.13 and FourPhonon 1.3, with our own scripts for the force constants", "known_error": "In our test of r²SCAN near 300 K on 44 crystals that are bonded in three dimensions, it lay typically 13% above single crystals' measured values and 50% above polycrystals', and one in ten was off by a factor of 2."}, "notes": ["The conductivity is a mean over directions, for the perfect lattice as it is at 0 K, whether or not that survives to this temperature.", "The force constants were fitted to the forces in 70 randomly displaced supercells, with Born charges found by perturbation theory with r²SCAN.", "The strongest bonds set the cubic forces' share, which says little of a loosely held atom.", "The carriers' medians are weighted by the heat that each mode carries, and that of the free path needn't be the product of the other two. These medians follow whichever modes still carry the heat, so more scattering can raise them.", "Branches are counted from the lowest at each wavevector.", "The phonons' mesh has 175 wavevectors, and a listed mode's share of the heat is that of all its equivalent wavevectors together. The modes nearest Γ also stand for the longer waves that the mesh misses, so their shares, and those of the lowest frequencies, depend on the mesh.", "Tunnelling between branches is in the conductivity, and is left out of the shares of the heat and of the medians.", "The grains' walls are taken to scatter every phonon. The values by axis within one grain have the bulk crystal's tunnelling.", "Wavevectors q are in the reciprocal axes of the conventional cell.", "The remaining notes are on the crystal's structure and ground state.", "The gap in r²SCAN is typically 20 to 30% too narrow, by our tests."], "values": {"conductivity_W_per_m_K": 2.0, "conductivity_by_axis_W_per_m_K": {"a": 2.0, "b": 2.0, "c": 2.1}, "isotopically_pure_conductivity_W_per_m_K": 2.0, "conductivity_in_100_nm_grains_W_per_m_K": 1.6, "conductivity_by_axis_within_one_100_nm_grain_W_per_m_K": {"a": 1.6, "b": 1.6, "c": 1.6}, "frequency_below_which_heat_is_carried_in_100_nm_grains_cm-1": {"50%": 51, "90%": 202}, "percent_of_heat_by_the_lowest_three_branches_in_100_nm_grains": 69, "lattice_thermal_diffusivity_mm2_per_s": 0.91, "isochoric_heat_capacity_MJ_per_m3_K": 2.25, "heat_carriers": {"median_free_path_nm": 26, "median_speed_km_per_s": 2.4, "median_lifetime_ps": 8.7, "percent_of_heat_capacity_that_carries_half_the_heat": 0.49}, "frequency_below_which_heat_is_carried_cm-1": {"50%": 44, "90%": 157}, "percent_of_heat_by_frequency_cm-1": {"0 to 50": 58, "50 to 100": 26, "100 to 150": 6, "150 to 200": 3, "200 to 250": 2, "250 to 300": 1, "over 300": 4}, "percent_of_heat_by_branch": {"1": 27, "2": 27, "3": 23, "4": 1, "5": 1, "6": 1, "7 to 84": 21}, "modes_that_carry_the_most_heat": [{"branch": 3, "at": "q = (0, 0, 1/5)", "equivalent_wavevectors": 2, "frequency_cm-1": 36, "speed_km_per_s": 5.3, "lifetime_ps": 18, "percent_of_heat": 5.0}, {"branch": 3, "at": "q = (1/7, 0, 0)", "equivalent_wavevectors": 2, "frequency_cm-1": 44, "speed_km_per_s": 5.1, "lifetime_ps": 12, "percent_of_heat": 4.0}, {"branch": 3, "at": "q = (0, 1/5, 0)", "equivalent_wavevectors": 2, "frequency_cm-1": 45, "speed_km_per_s": 4.5, "lifetime_ps": 12, "percent_of_heat": 3.9}, {"branch": 2, "at": "q = (1/7, 0, 0)", "equivalent_wavevectors": 2, "frequency_cm-1": 24, "speed_km_per_s": 2.9, "lifetime_ps": 26, "percent_of_heat": 2.9}, {"branch": 3, "at": "q = (1/7, 0, 1/5)", "equivalent_wavevectors": 4, "frequency_cm-1": 55, "speed_km_per_s": 4.0, "lifetime_ps": 8.3, "percent_of_heat": 2.8}, {"branch": 2, "at": "q = (0, 0, 1/5)", "equivalent_wavevectors": 2, "frequency_cm-1": 20, "speed_km_per_s": 2.8, "lifetime_ps": 36, "percent_of_heat": 2.8}, {"branch": 3, "at": "q = (0, 1/5, 1/5)", "equivalent_wavevectors": 4, "frequency_cm-1": 57, "speed_km_per_s": 4.2, "lifetime_ps": 6.8, "percent_of_heat": 2.7}, {"branch": 1, "at": "q = (0, 1/5, 1/5)", "equivalent_wavevectors": 4, "frequency_cm-1": 29, "speed_km_per_s": 2.5, "lifetime_ps": 18, "percent_of_heat": 2.7}], "heat_capacity_weighted_anharmonic_linewidth_percent_of_frequency": 3.1, "cubic_forces_at_classical_thermal_displacements_percent_of_harmonic": 17, "four_phonon_percent_of_heat_carrying_phonons_scattering": 8, "tunnelling_percent_of_conductivity": 21}, "structure": {"cell": {"a": 5.913, "b": 7.264, "c": 10.011}, "sites": [["Ba", "4a", 0.0096, 0.0812, 0.4206], ["La", "4a", 0.0146, 0.2469, 0.7997], ["Ga", "4a", 0.0143, 0.5317, 0.4158], ["O", "4a", 0.0016, 0.4007, 0.5746], ["O", "4a", 0.1474, 0.7516, 0.4633], ["O", "4a", 0.2416, 0.4421, 0.3044], ["O", "4a", 0.2456, 0.9879, 0.1808]], "relaxed_in": "r²SCAN", "starting_structure": "a measured one from the Crystallography Open Database"}, "ground_state": {"method": "r²SCAN", "program": "dft", "energy_above_hull_meV_per_atom": 0, "magnetic_order": "none"}, "notes_on_the_results": {"notes": ["The conductivity would be 7% higher without four-phonon scattering, and unchanged in the relaxation-time approximation.", "Our own correction for the longest sound waves, which phono3py's mesh samples poorly, gives 16% of the conductivity.", "Tunnelling isn't calculated again for the mean values without four-phonon scattering, with one isotope of each element and in grains, but is held at 0.44 W/(m K).", "By the fitted force constants, the lowest optical mode at Γ is 57 cm⁻¹, with 74% of its kinetic energy on Ba and 18% on O; and the lowest mode of the waves that double the cell, at q = (0, 0, 1/2), is 44 cm⁻¹, moving the atoms mostly along b, with 40% of its kinetic energy on Ba, 31% on La, 15% on Ga and 13% on O.", "A separate calculation of its harmonic spectrum, by frozen waves, found no imaginary mode at its own wavevectors."]}, "run_times": {"this_property": ["Drawing of randomly displaced supercells: 3 s on 4 vCPUs (AMD EPYC).", "r²SCAN single point, 67 runs: from 16 s (84 atoms, 2 k-points) to 5.1 min (140 atoms, 4 k-points) on 4 vCPUs, summing to 90 min.", "r²SCAN single point, 5 runs: from 24 s (112 atoms, 4 k-points) to 48 s (140 atoms, 6 k-points) on 16 vCPUs (AMD EPYC), summing to 2.8 min.", "r²SCAN single point, 2 runs (140 atoms, 4 k-points): 3 s each on one H100 GPU.", "r²SCAN DFPT permittivity and Born charges with their ground state (28 atoms, 24 k-points, further k-points of its own for the field's response): 75 s on 16 vCPUs (Intel Xeon).", "phono3py and FourPhonon, phonon Boltzmann transport with three-phonon scattering and randomly sampled four-phonon processes, after a fit of force constants to given forces (28 atoms, 175 three-phonon q-points): 9.0 min on 16 vCPUs (AMD EPYC).", "Together these used 9.5 vCPU-hours and 6 s of an H100."]}}